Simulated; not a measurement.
{"formula": "ScMgSn", "space_group": "P4/nmm", "property": "plasma frequency and Fermi velocity", "method": {"name": "r²SCAN", "program": "The DFT code and BoltzTraP2 26.3.1", "known_error": "In our tests on 28 metals, its plasma frequencies missed the measured ones by 13% in the median and were mostly too high, most of all in the magnets Fe and FeSn, at 1.7 and 2.6 times the measured."}, "notes": ["BoltzTraP2 interpolated the bands from 198 irreducible k-points. The sums over the Fermi surface are at 300 K, without spin–orbit coupling. The plasma frequency is Drude's, unscreened. All electrons are taken to have one mean free path λ, which isn't calculated. Correlations that make electrons heavier are left out.", "These are the figures of the magnetic order that is given, and can change much with that order."], "caution": "The crystal's structure or ground state is in some doubt; see the notes after the results.", "values": {"plasma_frequency_eV": 2.65, "rms_fermi_velocity_1e5_m_per_s": 3.53, "resistivity_times_mean_free_path_1e-16_ohm_m2": 25.4, "lowest_plasma_frequency_eV": 2.01, "highest_plasma_frequency_eV": 2.93, "resistivity_times_mean_free_path_along_best_axis_1e-16_ohm_m2": 20.9, "resistivity_times_mean_free_path_along_worst_axis_1e-16_ohm_m2": 44.3}, "structure": {"origin_choice": 2, "cell": {"a": 4.239, "c": 7.687}, "sites": [["Sc", "2c", 0.25, 0.25, 0.3498], ["Mg", "2a", 0.75, 0.25, 0], ["Sn", "2c", 0.25, 0.25, 0.7304]], "relaxed_in": "r²SCAN", "starting_structure": "a calculated one from the Alexandria database"}, "ground_state": {"method": "r²SCAN", "program": "dft", "energy_above_hull_meV_per_atom": 80, "magnetic_order": "antiferromagnetic"}, "notes_on_the_results": {"notes": ["The plasma frequency is 2.93 eV in the ab plane and 2.01 along c, with a root mean square of 2.65. On their own k-mesh, these sums have 0.50 states per eV and atom at the Fermi level.", "The resistivity times λ is 20.9 × 10⁻¹⁶ Ω m² in the ab plane and 44.3 along c, with a harmonic mean of 25.4.", "The remaining notes are on the crystal's structure and ground state.", "The crystal lies 80 meV per atom above another structure of this formula, one from our own calculations in space group I4/mmm.", "Only some starts reach its moments, and DFT often gives such a metal moments that the real one lacks, so this one's may not be real."]}, "run_times": {"this_property": ["r²SCAN single point with band energies, 5 runs (12 atoms, 324 k-points, spin-polarised): from 12 s (bands at 40 k-points) to 77 s (bands at 320 k-points) on 16 vCPUs, summing to 3.2 min.", "BoltzTraP2, band interpolation and Boltzmann transport, 3 runs (12 atoms, 20 bands): from 5 s (40 irreducible k-points) to 5 s (198 irreducible k-points) on 4 vCPUs (AMD EPYC), summing to 15 s.", "Together these used 53 vCPU-minutes."]}}